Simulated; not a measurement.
{"fragment": "SiF3CH3", "formula": "SiCH3F3", "face": "tetragonal WSi₂(112)", "about": "Part of a network of reactions for the thermal atomic layer deposition of WSi2 on itself. The slab was cut from the crystal at rev-vdW-DF2's lattice (a = 3.226, c = 7.858 Å), and is 8.4 Å thick, with its lowest 57% of atoms held and Si outermost. In rev-vdW-DF2 it had the lowest surface energy of 19 endings of 9 low-index faces that aren't polar, each in its smallest cell, at chemical potentials midway between those of the film's equilibria with its two neighbouring solids. In rev-vdW-DF2's tests of this slab with Cl, CO and an adatom, a finer k-mesh than the energies' moved an energy of adsorption by up to 0.005 eV (0.3%), a wider cell (where the site was the same) by 0.04 eV (2.4%), and more held layers by 0.09 eV (5.5%), where the percentages are of those energies' mean size. Its outer atoms shift off their symmetric places, in patterns that lie within 0.02 eV a cell of one another. The film is taken to be this form of the crystal, though it may grow in another, or be amorphous.", "method": "Plane-wave PAW DFT. rev-vdW-DF2 made the structures and vibrations, from starts that learned potentials proposed, and r²SCAN+rVV10, optB88-vdW and RPBE are single points on those structures. optB88-vdW is close kin to rev-vdW-DF2, so their agreement shows little, and RPBE has no dispersion, so it binds large fragments too weakly. A star marks what is adsorbed. Each fragment is alone in its cell on a clean face, where a film that grows is crowded and rough. Energies are electronic, with no zero-point energy unless they say so. The slab is W24Si60, with its lowest 48 atoms held, in a cell of 1.24 nm² by 27.5 Å, with a dipole correction. Its k-mesh is 2×2 shifted for structures and 3×3 for energies, which are extrapolated from a Gaussian smearing of 0.2 eV. Each energy had a search for lower electronic states. rev-vdW-DF2's also tested for a magnet, and the other methods have spin only where it found one. Free molecules and solids were relaxed in rev-vdW-DF2 too, in cells and meshes of their own, and each method has one cutoff for them and the slab. Atoms count as bonded within 1.22 times the sum of their covalent radii plus 0.1 Å, and hollows of different stacking aren't told apart. Wavenumbers are with the slab held still, so by the reduced mass the stretch of a bond to one of its atoms is too low, by up to about half where that atom is much the lighter.", "search": "The learned potential PET-MAD relaxed 112 starts, which were made by bringing the free molecule down onto the face, so a form that lies behind a barrier isn't among them. It then tried 96 changes to the lowest. Another learned potential relaxed 144 more starts. DFT relaxed 5 of the proposed structures.", "known_errors": ["Against 9 binding energies of H, O and small molecules on Ru, Rh and Ir, derived from measurements, the mean absolute error was 0.33 eV (29% of the mean size) in rev-vdW-DF2, 0.49 (43%) in r²SCAN+rVV10, 0.33 (29%) in optB88-vdW and 0.29 (25%) in RPBE. In rev-vdW-DF2, all of them were too strong. RPBE's error is mostly that of NH₃ and two alkanes, which it binds too weakly or not at all. In rev-vdW-DF2, 7 differences between them of over 0.2 eV (0.61 on average) were 25% off, and 100% had the right sign. So rev-vdW-DF2 missed our pass mark (0.2 eV and 25%, with differences under 50% off and 85% right in sign). Trends between faces are barely tested. No measured case had a halogen, a precursor or a large ligand, or was on Mo or a compound.", "A random 75 early fragments were searched again, about three times as hard and from another seed. In rev-vdW-DF2 that found a state over 0.1 eV lower (3% of a mean formation energy) in 6 of them, by at most 0.8 eV. The larger ones among them had had about 50 to 65 starts on PET-MAD, where later ones have 112."], "adsorption_energy_eV": {"reaction": "SiF3CH3(g) → SiF3CH3*", "rev-vdW-DF2": -0.3, "r²SCAN+rVV10": -0.34, "optB88-vdW": -0.38, "RPBE": 0.12, "range": "0.50 eV, 175% of their mean size (0.08 eV without RPBE)", "signs": "differ, but only by RPBE's"}, "formation_energy_eV": {"reaction": "CH4(g) + SiH4(g) + 3 HF(g) → SiF3CH3* + 4 H2(g)", "rev-vdW-DF2": -4.16, "r²SCAN+rVV10": -4.45, "optB88-vdW": -4.4, "RPBE": -3.25, "range": "1.20 eV, 30% of their mean size (0.29 eV without RPBE)", "signs": "agree"}, "desorption": {"about": "Whole, by detailed balance with an ideal gas, assuming that every collision sticks with no barrier, on 15 sites a nm². It may react sooner. The adsorbate's atoms vibrate harmonically on a rigid slab, with imaginary modes and those under 50 cm⁻¹ raised to that, which understates the entropy of what is loosely bound.", "°C": [200, 300, 400], "rev-vdW-DF2_zero_point_change_on_adsorbing_eV": 0.01, "free_energy_of_adsorption_at_10_Pa_eV": {"rev-vdW-DF2": [0.84, 1.06, 1.28], "r²SCAN+rVV10": [0.8, 1.02, 1.24], "optB88-vdW": [0.76, 0.98, 1.2]}, "log10_rate_constant_per_s": {"rev-vdW-DF2": [12.9, 13.2, 13.4], "r²SCAN+rVV10": [12.4, 12.9, 13.1], "optB88-vdW": [12.0, 12.5, 12.8], "range": [0.9, 0.7, 0.6]}, "unbound_at_this_structure_or_too_weakly_bound_for_a_rate_in": ["RPBE"]}, "in_rev-vdW-DF2": {"bonded": "no bond to the slab", "bonds_to_the_slab_Å": "none, and the nearest contact is 3.24 Å", "own_bonds_Å": {"C1–H2": 1.1, "C1–H3": 1.1, "C1–H4": 1.1, "C1–Si5": 1.83, "Si5–F6": 1.59, "Si5–F7": 1.59, "Si5–F8": 1.59}, "bader_charge_e": -0.06, "bader_charges_e": {"C1": -0.78, "H2": 0.04, "H3": 0.04, "H4": 0.04, "Si5": 3.17, "F6": -0.86, "F7": -0.86, "F8": -0.84}, "work_function_eV": {"clean": 4.63, "with_it": 4.75}, "largest_move_of_a_slab_atom_Å": 0.04, "wavenumbers_cm-1": "5i 11 26 35 38 58 141 212 215 308 313 364 670 769 771 861 922 939 1257 1393 1399 2947 3020 3035", "structure_Å": "C1 0.00 0.00 3.07; H2 -0.19 -0.99 3.51; H3 -0.78 0.69 3.42; H4 -0.07 -0.08 1.98; Si5 1.66 0.62 3.55; F6 1.96 2.05 2.92; F7 2.83 -0.35 3.06; F8 1.81 0.77 5.13"}, "run_times": ["a search for a fragment's poses with the learned potential PET-MAD (92 atoms): 1,030 s on 16 vCPUs (AMD EPYC).", "relaxations with a learned potential, and not DFT (92 atoms): 23 s on one shared H100.", "rev-vdW-DF2 relaxation of a slab, 6 runs (84 to 92 atoms): 26 to 339 s each on 16 vCPUs (AMD EPYC).", "rev-vdW-DF2 single point on a slab, with a search for lower electronic states, 3 runs (84 to 92 atoms): 15 to 347 s each on 16 vCPUs (AMD EPYC).", "r²SCAN+rVV10 single point on a slab, with a search for lower electronic states, 2 runs (84 to 92 atoms): 90 to 217 s each on 16 vCPUs (AMD EPYC).", "optB88-vdW single point on a slab, with a search for lower electronic states, 2 runs (84 to 92 atoms): 30 to 57 s each on 16 vCPUs (AMD EPYC).", "RPBE single point on a slab, with a search for lower electronic states, 2 runs (84 to 92 atoms): 39 to 52 s each on 16 vCPUs (AMD EPYC, Intel Xeon).", "rev-vdW-DF2 force constants of an adsorbate by finite differences in the DFT code, 2 runs (92 atoms): 457 to 461 s each on 16 vCPUs (AMD EPYC)."]}